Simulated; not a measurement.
{"formula": "InAs", "space_group": "F-43m", "property": "a dopant's or impurity's charge states, levels and formation energy", "of": {"defect": "interstitial Na"}, "series": ["Guests between the atoms in InAs (F-43m)", "Na between the atoms in different crystals"], "results": {"r²SCAN+rVV10": {"method": {"name": "r²SCAN+rVV10 supercell at one k-point, searched from several starting structures in PBEsol, corrected for its size, and set against HSE06's band edges, with the energies of the states that are stable or nearly so from a larger supercell of 128 atoms at four k-points", "program": "VASP 6.6.1 for the supercells and the alignment of the band edges, and our DFT code for the host's permittivities, gap in HSE06 and competing phases, with our own scripts for the search, the relaxations and the size correction", "known_error": "As it's run here, against 10 measured levels of interstitials (all in Si or Ge), this method was 0.08 eV off on average, or 7% of the gap (18% at worst), where guessing mid-gap is 27% off. Any that it didn't find in the gap (2) count as at its edge. That passed our mark. For impurities of all sorts it missed our pass mark in Ge, since it lacked over a fifth of the levels and it often mistook the change from one guest to another: 29 levels were 24% of the gap off on average, and mostly too high. The tests of the method as it's run here weren't blind: the calculation, and our rules for which values count, were refined after results on those cases had been seen, though nothing was fitted to them. Formation energies were checked only for 8 interstitial 3d metals in Si, and were 0.43 eV (16%) from measured ones on average, and mostly too low.", "formation_energies": "They are VASP's, all raised by 0.02 eV, which is our DFT code's difference from it on single points at a charge of +1, each with its own elements. That is because VASP's PAW files here are lighter."}, "values": {"host_band_gap_in_HSE06_eV": 0.43, "stable_charges": [1, 0], "transition_levels": [{"charges": "+1/0", "rests_on": "a hydrogen-like model with r²SCAN's band mass", "above_valence_band_eV": 0.42, "below_conduction_band_eV": 0.0, "kind": "shallow donor"}], "formation_energy_with_fermi_level_at_valence_band_top_eV": {"+1": -0.11, "0": 0.31}, "formation_energy_with_fermi_level_in_mid_gap_eV": 0.1, "growth_for_these_energies": {"favours_the_defect": "most", "chemical_potentials_from_elements_at_0_K_eV": {"Na": -0.7}, "in_equilibrium_with": ["solid NaIn₄ (structure by analogy)", "solid Na₃InAs₂ from the Materials Project"]}}, "bader_charges": {"method": "Bader's partition of r²SCAN+rVV10's density in our DFT code, on VASP's structures and spins, in units of e. They are usually much smaller than formal charges.", "by_the_cell's_charge": {"+1": {"guest": 0.8, "nearest_neighbours": [{"element": "In", "count": 6, "mean_charge": 0.8, "in_the_perfect_crystal": 0.84}, {"element": "As", "count": 4, "mean_charge": -0.93, "in_the_perfect_crystal": -0.84}]}}}, "second_code": {"method": "Our DFT code repeated the stable states in r²SCAN+rVV10 as single points on VASP's structures and spins, with its own PAW files and its own energies of the elements. It then searched each for a lower electronic state, with the spin free and the atoms held. The structures, the band edges, any change in a larger supercell and any hydrogen-like estimate are taken from the first calculation, so those aren't checked.", "formation_energy_from_the_elements_in_mid_gap": {"VASP_eV": -0.61, "dft_eV": -0.6, "difference_as_percent": 2.6}, "search_by_charge": {"+1": "It found no state more than 0.05 eV lower."}}}, "HSE06": {"method": {"name": "HSE06 supercell at one k-point, with the atoms relaxed from where r²SCAN+rVV10 left them after a search in PBEsol, and corrected for its size, with r²SCAN+rVV10's changes of energy in a larger supercell of 128 atoms at four k-points", "program": "Our DFT code, after the semilocal runs in VASP 6.6.1, with our own scripts for the search, the relaxations and the size correction", "known_error": "As it's run here, against 9 measured levels of interstitials (all in Si or Ge), this method was 0.13 eV off on average, or 12% of the gap (28% at worst), where guessing mid-gap is 26% off. Any that it didn't find in the gap (2) count as at its edge. That missed our pass mark, since it lacked over a fifth of the levels. It gave no value for 1 more. For impurities of all sorts it missed our pass mark in Ge, since it lacked over a fifth of the levels and it often mistook the change from one guest to another: 30 levels were 24% of the gap off on average, and mostly too high. The tests of the method as it's run here weren't blind: the calculation, and our rules for which values count, were refined after results on those cases had been seen, though nothing was fitted to them."}, "values": {"host_band_gap_eV": 0.43, "stable_charges": [1, 0], "transition_levels": [{"charges": "+1/0", "rests_on": "a hydrogen-like model with r²SCAN's band mass", "above_valence_band_eV": 0.43, "below_conduction_band_eV": 0.0, "kind": "shallow donor"}]}}, "DD-RSH-CAM": {"method": {"name": "DD-RSH-CAM supercell at one k-point, with the atoms relaxed from where r²SCAN+rVV10 left them after a search in PBEsol, and corrected for its size, with r²SCAN+rVV10's changes of energy in a larger supercell of 128 atoms at four k-points", "program": "Our DFT code, after the semilocal runs in VASP 6.6.1, with our own scripts for the search, the relaxations and the size correction", "known_error": "As it's run here, against 9 measured levels of interstitials (all in Si or Ge), this method was 0.23 eV off on average, or 20% of the gap (54% at worst), and mostly too high, where guessing mid-gap is 26% off. Any that it didn't find in the gap (2) count as at its edge. That missed our pass mark, since it lacked over a fifth of the levels. It gave no value for 1 more. For impurities of all sorts it missed our pass mark in Ge, since it lacked over a fifth of the levels and it often mistook the change from one guest to another: 30 levels were 23% of the gap off on average, and mostly too high. The tests of the method as it's run here weren't blind: the calculation, and our rules for which values count, were refined after results on those cases had been seen, though nothing was fitted to them."}, "values": {"host_band_gap_eV": 0.53, "stable_charges": [1, 0], "transition_levels": [{"charges": "+1/0", "rests_on": "a hydrogen-like model with r²SCAN's band mass", "above_valence_band_eV": 0.53, "below_conduction_band_eV": 0.0, "kind": "shallow donor"}]}}}, "agreement": "The functionals r²SCAN+rVV10, HSE06 and DD-RSH-CAM agree that this defect can turn positive (a donor level), and that it is stable at a charge of +1 and 0. A level counts here however deep it is, and needn't dope the crystal. The one level that can be compared is (+1/0): r²SCAN+rVV10, HSE06 and DD-RSH-CAM make it shallow by the same hydrogen-like model, and differ by 2% of the gap. These results aren't independent: the hybrids start from r²SCAN+rVV10's structures and spins, or from each other's, and try no other charge, and r²SCAN+rVV10 takes HSE06's band edges.", "formation_energy_from_the_elements_in_mid_gap": {"about": "The guest comes from its element at 0 K, and any atom that it replaces returns to its own, so no compound limits their chemical potentials. The Fermi level is in the middle of HSE06's gap, and each method has its own lowest charge there. The elements have r²SCAN's structures and magnetic orders in each method, but for weak moments and moves worth under 0.05 eV, and any change that r²SCAN found in a larger supercell is added in each. Unless it's noted otherwise, the r²SCAN and rev-vdW-DF2 values are VASP's, shifted by our DFT code's difference from it on single points in r²SCAN. The HSE06 value comes from the same code and supercells as its levels, with no dispersion forces. The rev-vdW-DF2 value comes from single points in VASP on r²SCAN's structures and spins, at each charge within 0.5 eV of the lowest in r²SCAN. HSE06's and rev-vdW-DF2's formation energies haven't been checked against measurements.", "r²SCAN+rVV10": {"program": "VASP, shifted towards our DFT code", "charge": 1, "energy_eV": -0.6}, "HSE06": {"program": "our DFT code", "charge": 1, "energy_eV": -0.39, "by_charge_with_fermi_level_at_valence_band_top_eV": {"+1": -0.6}}, "rev-vdW-DF2": {"program": "VASP, shifted towards our DFT code", "charge": 1, "energy_eV": -0.35}, "agreement": {"on_the_sign": "they agree", "spread_eV": 0.25, "spread_as_percent_of_the_mean_size": 56}}, "explaining_quantities": {"about": "These are for the first supercell, and the charges that came out stable, except those whose energy is only an estimate. Each functional relaxes from the last one's structure, and stops once it's predicted to gain under 8 meV more (16 in r²SCAN, after its first step), so distances may be a few hundredths of an Å off its own minimum, or still the last one's. One k-point can split bonds that should be equal, by as much as 6% for a soft centre in a narrow gap, and so a splitting of that size doesn't show a real distortion. A guest's move off its site may be false too. Orbitals are Kohn–Sham ones at the supercell's one k-point, which misses the band edges, and count from that functional's own valence-band top with no correction for the cell's charge, so they aren't transition levels. The nearest atoms needn't all be bonded.", "host_band_edges_on_r²SCAN+rVV10's_structure_with_the_mean_potentials_aligned": {"r²SCAN+rVV10": {"valence_band_top_eV": 0.0, "conduction_band_bottom_eV": 0.13}, "HSE06": {"valence_band_top_eV": -0.16, "conduction_band_bottom_eV": 0.26}}, "host_static_permittivity_in_HSE06_principal_values": [14.7, 14.7, 14.7], "r²SCAN+rVV10": {"moments_and_shares": "within VASP's atomic spheres", "by_charge": {"+1": {"no_atom_moved_in_this_functional": true, "nearest_atoms_Å": {"As": [2.69, 2.7, 2.7, 2.71], "In": [3.11, 3.12, 3.12, 3.12, 3.12, 3.13]}, "largest_move_of_a_host_atom_Å": 0.08, "the_cell's_moment_μB": 0, "highest_filled_orbital": {"eV": -0.13, "percent_on_the_guest": 0}, "lowest_empty_orbital": {"eV": 1.5, "percent_on_the_guest": 0}}}}, "HSE06": {"moments_and_shares": "Hirshfeld's and Voronoi's, in our DFT code", "by_charge": {"+1": {"no_atom_moved_in_this_functional": true, "nearest_atoms_Å": {"As": [2.69, 2.7, 2.7, 2.71], "In": [3.11, 3.12, 3.12, 3.12, 3.12, 3.13]}, "largest_move_of_a_host_atom_Å": 0.08, "the_cell's_moment_μB": 0, "highest_filled_orbital": {"eV": -0.19, "percent_on_the_guest": 0}, "lowest_empty_orbital": {"eV": 1.9, "percent_on_the_guest": 1}}}}, "DD-RSH-CAM": {"moments_and_shares": "Hirshfeld's and Voronoi's, in our DFT code", "by_charge": {"+1": {"no_atom_moved_in_this_functional": true, "nearest_atoms_Å": {"As": [2.69, 2.7, 2.7, 2.71], "In": [3.11, 3.12, 3.12, 3.12, 3.12, 3.13]}, "largest_move_of_a_host_atom_Å": 0.08, "the_cell's_moment_μB": 0, "highest_filled_orbital": {"eV": -0.18, "percent_on_the_guest": 0}, "lowest_empty_orbital": {"eV": 1.99, "percent_on_the_guest": 1}}}}}, "structure": {"host": {"relaxed_in": "r²SCAN+rVV10", "relaxed_by": "our DFT code", "cell": {"a": 6.082}, "sites": [["In", "4a", 0, 0, 0], ["As", "4c", 0.25, 0.25, 0.25]], "starting_structure": "a measured one from the Crystallography Open Database"}, "defect_in_r²SCAN+rVV10": {"supercell_vectors_Å": [[9.123, 0.0, -9.123], [0.0, 9.123, -9.123], [9.123, 9.123, 0.0]], "the_16_nearest_atoms_from_the_guest_by_charge_Å": {"+1": [["As", 1.55, 1.55, -1.56], ["As", -1.55, 1.56, 1.56], ["As", 1.56, -1.57, 1.56], ["As", -1.57, -1.57, -1.56], ["In", 0.0, -3.11, 0.0], ["In", -3.12, 0.01, 0.0], ["In", 0.0, -0.01, -3.12], ["In", 3.12, 0.0, 0.01], ["In", 0.01, 0.0, 3.12], ["In", 0.0, 3.12, 0.0], ["As", -4.57, -1.54, 1.53], ["As", -1.53, -1.53, 4.57], ["As", 1.54, 4.57, 1.54], ["As", -1.53, 1.53, -4.57], ["As", 4.57, -1.54, -1.53], ["As", -1.54, 4.57, -1.54]]}}}, "notes": {"on all the methods": ["Charges from +1 to −1 were calculated, in a supercell of 54 atoms whose images lie 12.9 Å apart. There, at one mean-value k-point, away from Γ, VASP relaxed 20 defect structures with PBEsol, and then, with r²SCAN+rVV10, the best at each charge that the defect held. A relaxation stops, often at its first step in the second functional, once it is predicted to gain under 4 meV more in the first or 8 meV in the second (16 after its first step), and that gain is counted. One that runs out of steps may have up to 50 meV left. The size correction (after Kumagai and Oba) uses a static permittivity of 14.7, from our DFT code's perturbation theory with HSE06. Of the structures in PBEsol, 12 began from random places, at a charge of +1. Where PBEsol left other forms near the best there, the lowest few were relaxed in r²SCAN+rVV10 too. That stage found no clearly lower state that is counted.", "At a charge of +1, it has 4 As at 2.69 to 2.71 Å and 6 In at 3.12 Å.", "Only its likeliest places and some random ones were calculated, so a lower one may have been missed.", "A guest that takes a host atom's site, and leaves that atom between the others, can count as this defect too, but the search often misses such forms. The values aren't compared with those of the two as separate defects, which may cost less.", "With so narrow a gap in r²SCAN the bands are far from parabolic, so the band mass is rough, and so is a shallow level's depth.", "Only the nearest neighbours are listed, so longer bonds may be left out.", "Every value leaves out spin–orbit coupling, which in r²SCAN+rVV10 narrows the host's gap by 0.11 eV (80%).", "The host was relaxed with its symmetry kept. On a coarser k-mesh that both codes took, VASP's gap with the supercell's PAW files differs from our DFT code's in HSE06 by −0.006 eV (−1.5%), and in DD-RSH-CAM by −0.042 eV (−7.8%). The conduction-band bottom is set by our DFT code's gap, so depths below it from VASP's cells would change by as much against VASP's own.", "DD-RSH-CAM's share of exact exchange comes from the electronic permittivity in HSE06, since r²SCAN nearly closes the gap, and wasn't made self-consistent. Fitted to the screening in the random-phase approximation on r²SCAN's bands, its inverse range is 1.17 Å⁻¹.", "Spin–orbit coupling closes the host's gap in r²SCAN, or nearly does, and may invert its bands, so that gap's change may understate how far the edges move.", "The search can still miss a lower structure. In 91 settled defects of a random sample, twelve further random starting structures at each charge that they held lowered the least energy at some Fermi level by over 0.1 eV in 11, in r²SCAN's first supercell. The median of those falls was 0.4 eV (17% of the gap), and the largest 1.9 eV. Counting unstable charges too, 27 of 424 states fell by over 0.1 eV. This record's values include no such further random structures.", "To scale any error here, 0.1 eV is 23% of this crystal's gap in HSE06. The tests and other runs of ours that the methods' notes cite mostly used earlier builds of the programs."], "on r²SCAN+rVV10": ["Aligned by the mean electrostatic potential, HSE06's valence-band top lies 0.16 eV below r²SCAN+rVV10's, and its conduction-band bottom 0.14 eV above r²SCAN+rVV10's, whose gap is 0.13 eV with the supercell's settings. Unless it is said below, a deep level stays put while those edges move, so its depth changes by that edge's shift.", "With r²SCAN+rVV10, VASP also relaxed the states that are stable or nearly so in a larger supercell, of 128 atoms whose images lie 17.2 Å apart, and corrected them likewise. That changed their energies by −0.01 eV at +1. In that cell they and the perfect crystal were last relaxed with four k-points in place of one, which by itself changed their energies by up to 0.01 eV. The results include those changes, while the structures are the first cell's. Any other charge takes the change of the nearest one that was repeated. Counting from the valence-band top, the first cell alone gave (+1/0) shallow, under 0.01 eV from the conduction-band bottom by a hydrogen-like model.", "The level (+1/0) is shallow: no deeper state of its electron was found by a search that began in PBEsol, and a hydrogen-like model with a calculated band mass of 0.046 free-electron masses binds it by under 0.01 eV.", "From its element at 0 K, whatever else that would form, it costs 0.70 eV less.", "With the Fermi level less than 0.11 eV above the valence-band top its energy is below zero, so it would form until it had pushed the Fermi level back.", "The chemical potentials rest on energies at 0 K in r²SCAN+rVV10, by our DFT code, of the elements, the host and any competing phases, each relaxed within its symmetry and searched for lower magnetic states in small cells. Those phases were picked from lists of known and predicted crystals by earlier calculations and learned potentials' estimates, so one may have been missed. Unmeasured cells that seem to be only the host with a little of the guest weren't counted.", "The potentials depend on a compound of which our lists have no measured structure. If it isn't really so stable, the defect would usually cost less."], "on HSE06": ["Our DFT code then relaxed the perfect cell and two of the defect's structures in HSE06, on the same lattice but without dispersion forces. The perfect cell's atoms hardly moved. The valence-band top is the perfect cell's highest level, moved by HSE06's step from its k-point to the true top, and the gap of 0.4 eV is HSE06's by our DFT code.", "At each structure's end our DFT code searched for a lower electronic state, with the net spin free. The atoms were held in that search, so it can miss a state that is lower only once they have moved. For the states that count it found none more than 0.03 eV lower.", "With r²SCAN+rVV10, VASP also relaxed the states that are stable or nearly so in a larger supercell, of 128 atoms whose images lie 17.2 Å apart, and corrected them likewise. That changed their energies by −0.01 eV at +1. In that cell they and the perfect crystal were last relaxed with four k-points in place of one, which by itself changed their energies by up to 0.01 eV. HSE06 wasn't run in that cell, and its energies at those charges are given the same changes. Any other charge takes the change of the nearest one that was repeated.", "As the Fermi level rises through the gap, the defect's charge goes from +1 to 0. (+1/0) is shallow: no deeper state of its electron was found, and a hydrogen-like model with a calculated band mass of 0.046 free-electron masses binds it by under 0.01 eV. No negative state was found to be stable in the gap.", "Counting from the valence-band top, the study from r²SCAN+rVV10's energies, in the same gap, has (+1/0) shallow, under 0.01 eV from the conduction-band bottom by a hydrogen-like model.", "In HSE06 some of the charge is in a band at a charge of 0, so that state is left out.", "The defect's own relaxation in HSE06 gained 0.00 eV at +1.", "These further numbers aren't settled. A state at a charge of 0 isn't counted, since some of the charge is in a band. If it is counted, then by HSE06's own states, at +1 and 0, (+1/0) lies 1.30 eV inside the conduction band. The energy of so spread an electron depends on the cell. At its one k-point, the perfect crystal's lowest empty level lies 1.51 eV above the conduction-band bottom, and the electron gains up to 0.09 eV by exchange with itself.", "A shallow level's depth isn't the hybrid's own, since the model takes the mass and permittivity that the study in r²SCAN used."], "on DD-RSH-CAM": ["Our DFT code then relaxed the perfect cell and two of the defect's structures in DD-RSH-CAM, on the same lattice but without dispersion forces. The perfect cell's atoms hardly moved. The valence-band top is the perfect cell's highest level, moved by DD-RSH-CAM's step from its k-point to the true top, and the gap of 0.5 eV is DD-RSH-CAM's by our DFT code. DD-RSH-CAM's share of exact exchange falls from 100% at short range to 8% at long range, which is the inverse of the crystal's electronic permittivity, and is half way between at 0.4 Å.", "At each structure's end our DFT code searched for a lower electronic state, with the net spin free. The atoms were held in that search, so it can miss a state that is lower only once they have moved. For the states that count it found none more than 0.03 eV lower.", "With r²SCAN+rVV10, VASP also relaxed the states that are stable or nearly so in a larger supercell, of 128 atoms whose images lie 17.2 Å apart, and corrected them likewise. That changed their energies by −0.01 eV at +1. In that cell they and the perfect crystal were last relaxed with four k-points in place of one, which by itself changed their energies by up to 0.01 eV. DD-RSH-CAM wasn't run in that cell, and its energies at those charges are given the same changes. Any other charge takes the change of the nearest one that was repeated.", "As the Fermi level rises through the gap, the defect's charge goes from +1 to 0. (+1/0) is shallow: no deeper state of its electron was found, and a hydrogen-like model with a calculated band mass of 0.046 free-electron masses binds it by under 0.01 eV. No negative state was found to be stable in the gap.", "Counting from the valence-band top, the study from r²SCAN+rVV10's energies, in HSE06's gap of 0.4 eV, has (+1/0) shallow, under 0.01 eV from the conduction-band bottom by a hydrogen-like model.", "In DD-RSH-CAM some of the charge is in a band at a charge of 0, so that state is left out.", "The defect's own relaxation in DD-RSH-CAM gained 0.00 eV at +1.", "These further numbers aren't settled. A state at a charge of 0 isn't counted, since some of the charge is in a band. If it is counted, then by DD-RSH-CAM's own states, at +1 and 0, (+1/0) lies 1.22 eV inside the conduction band. The energy of so spread an electron depends on the cell. At its one k-point, the perfect crystal's lowest empty level lies 1.49 eV above the conduction-band bottom, and the electron gains up to 0.14 eV by exchange with itself.", "A shallow level's depth isn't the hybrid's own, since the model takes the mass and permittivity that the study in r²SCAN used."]}, "run_times": ["HSE06 single point, with a search for lower states, in our DFT code (54 atoms): 202 s on 8 vCPUs (AMD EPYC).", "HSE06 relaxation, with a search for lower states, in our DFT code (54 atoms): 110 s on 8 vCPUs (AMD EPYC).", "HSE06 band edges of the host in our DFT code (2 atoms): 5 s on 16 vCPUs (AMD EPYC).", "HSE06 relaxation, with a search for lower states, in our DFT code, 2 runs (55 atoms): 12 to 14 s each on one H200.", "DD-RSH-CAM single point, with a search for lower states, in our DFT code (54 atoms): 654 s on 8 vCPUs (Intel Xeon).", "DD-RSH-CAM relaxation, with a search for lower states, in our DFT code (54 atoms): 127 s on 8 vCPUs (AMD EPYC).", "DD-RSH-CAM band edges of the host in our DFT code (2 atoms): 8 s on 16 vCPUs (AMD EPYC).", "DD-RSH-CAM relaxation, with a search for lower states, in our DFT code, 2 runs (55 atoms): 17 to 20 s each on one H200.", "HSE06 single point of a reference in our DFT code (1 atoms): 14 s on 8 vCPUs (AMD EPYC).", "r²SCAN+rVV10 single point, with a search for lower states, in our DFT code, 2 runs (54 to 55 atoms): 42 to 123 s each on 8 vCPUs (AMD EPYC, Intel Xeon).", "r²SCAN+rVV10 single point of a reference in our DFT code (1 atoms): 3 s on 8 vCPUs (AMD EPYC)."]}